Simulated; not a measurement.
{"material": "Fm-3m Au(111) on P6₃/mmc Ru(10-11)", "family": "joints between two conductors", "design": {"substrate": "Ru", "film": "Au", "fit": 1}, "method": "One abrupt interface between two stoichiometric slabs in vacuum, at 0 K, with the film strained to the substrate. Indices are on the axes of each space group's standard setting. Each crystal was relaxed beforehand in r²SCAN+rVV10 in VASP. The learned potential PET-MAD ranked its faces and endings, and with D3 chose the arrangement, and but for magnetic metals and some other magnets set the film's thinning and inner displacements and each slab's far face, which DFT holds as they are. r²SCAN+rVV10 in our DFT code (PAW, 480 eV, dipole correction) relaxed up to 6 Å on each side of the interface, and the same atoms of each slab alone, for up to three pairs of endings. The values are those of the pair with the highest work of separation less the cost of its two cuts, which is the potential's less what the bare slabs gain in DFT.", "check_against_measurements": {"summary": "The works were compared with published values for 30 pairs. The 6 pairs of solid elements, whose values rest on estimated surface energies, were 0.27 J/m² off (root mean square), but the 24 of a metal on a carbide, nitride or boride, mostly measured as liquid drops and then raised by 28% (the median by which the solid metals' calculated surface energies exceed their liquids' measured surface tensions), were 1.3 J/m² too high on average, and their differences hardly beat predicting none (1.15 against 1.26 J/m²). The work functions of 41 faces, nearly all of elements, were 0.31 eV off, and 0.11 eV too low on average. Works between other compounds, and the distance, are unchecked. About a fifth of the library was added after this comparison: most of its magnets, ordered alloys and semimetals, every crystal of over 24 atoms, and those with Pr, Nd or a noble gas.", "properties": {"work of separation": {"bar": "missed, with an error in a change of 1.18 J/m², against a bar of 0.45 and 1.44 for predicting no change", "least_change_taken_as_resolved": "1.45 J/m²"}, "contact potential": {"bar": "missed, with an error in a change of 0.41 eV, against a bar of 0.30 and 0.82 for predicting no change", "least_change_taken_as_resolved": "0.45 eV"}}}, "warnings": ["Nothing tests how far the two crystals would react in time, or whether this interface could be grown. Other faces, endings or oxygen contents can give very different values."], "substrate": {"formula": "Ru", "space_group": "P6_3/mmc", "lattice_lengths_A": [2.699, 2.699, 4.267], "face": "(10-11)", "cells_in_the_ending": 1, "outer_planes_before_relaxing": "Ru, Ru at 0.3 Å, Ru at 2.1 Å, Ru at 2.4 Å", "bare_work_function_eV": 5.04}, "film": {"formula": "Au", "space_group": "Fm-3m", "lattice_lengths_A": [4.112, 4.112, 4.112], "face": "(111)", "cells_in_the_ending": 1, "outer_planes_before_relaxing": "Au, Au at 2.4 Å", "note": "The lattice lengths are the unstrained crystal's, and the bare levels the strained film's.", "bare_work_function_eV": 5.28}, "fit": "7 cells of Au(111) on 4 of Ru(10-11), with [1-21] along [2-1-1-3], in 52.5 Å² and 83 atoms; the film is strained by +3.3% and −0.8% in the plane and −1.7% along its normal", "values": {"work_of_separation_J_per_m2": 3.54, "shortest_distance_across_A": 2.68, "contact_potential_eV": 0.24}, "standard_errors": {}, "definitions": {"work_of_separation_J_per_m2": "The energy to part the interface into two relaxed slabs, with the film still strained.", "shortest_distance_across_A": "The shortest distance between an atom of the substrate and one of the film.", "contact_potential_eV": "The film's work function less the substrate's, on the bare faces that join."}, "search": ["the learned potential PET-MAD, with D3's dispersion, relaxed 32 placings, and has a work of separation of 3.48 J/m² for this one", "Ru ends, before relaxing and in one cell of its face, in Ru, Ru at 0.3 Å, Ru at 2.1 Å, Ru at 2.4 Å"], "other_endings": [], "bonding": "shortest distance across 2.68 Å (Au–Ru, the film's atom first); contacts within 1.17 times their covalent radii and 0.7 Å of both atoms' shortest: Au–Ru 41.9 per nm² at 2.68–3.12 Å", "structure": {"cell_A": [[1.35, 4.865, 0.0], [-9.447, 4.865, 0.0], [0.0, 0.0, 35.84]], "symbols": "Ru Ru Ru Ru Ru Ru Ru Ru Ru Ru Ru Ru Ru Ru Ru Ru Ru Ru Ru Ru Ru Ru Ru Ru Ru Ru Ru Ru Ru Ru Ru Ru Ru Ru Ru Ru Ru Ru Ru Ru Ru Ru Ru Ru Ru Ru Ru Ru Au Au Au Au Au Au Au Au Au Au Au Au Au Au Au Au Au Au Au Au Au Au Au Au Au Au Au Au Au Au Au Au Au Au Au", "substrate_atoms": 48, "positions_from_the_learned_potential_A": [[-8.1, 4.69, 6.92], [-5.4, 7.34, 7.2], [-6.75, 5.78, 8.88], [-6.75, 8.41, 9.18], [-5.4, 6.92, 10.93], [-6.75, 4.68, 11.27], [-6.74, 8.04, 12.95], [-5.39, 5.79, 13.29], [-6.74, 4.33, 15.03], [-6.75, 6.94, 15.35], [-5.41, 5.4, 17.06], [-5.41, 8.02, 17.32], [-5.4, 4.69, 6.92], [-4.05, 2.47, 7.2], [-4.05, 5.78, 8.88], [-5.4, 3.54, 9.18], [-2.7, 6.92, 10.93], [-4.05, 4.68, 11.27], [-5.4, 3.17, 12.96], [-2.7, 5.79, 13.3], [-4.05, 4.32, 15.05], [-4.06, 6.93, 15.37], [-2.68, 5.37, 17.08], [-4.08, 3.15, 17.34], [-0.0, 4.69, 6.92], [-8.1, 7.34, 7.2], [-0.0, 0.92, 8.88], [-0.0, 3.54, 9.18], [-8.1, 6.92, 10.93], [-8.1, 9.54, 11.27], [-0.0, 3.17, 12.95], [-8.09, 5.79, 13.28], [-8.09, 9.19, 15.0], [-0.0, 2.08, 15.35], [-8.09, 5.42, 17.0], [-8.11, 8.04, 17.31], [-2.7, 4.69, 6.92], [-1.35, 2.47, 7.2], [-1.35, 5.78, 8.88], [-2.7, 3.54, 9.18], [-1.35, 2.06, 10.93], [-1.35, 4.68, 11.27], [-2.7, 3.17, 12.96], [-1.35, 0.92, 13.29], [-1.35, 4.32, 15.04], [-2.71, 2.07, 15.38], [0.02, 5.37, 17.01], [-1.38, 3.13, 17.34], [-3.57, 1.98, 28.92], [-3.1, 3.61, 26.54], [-1.87, 2.45, 24.22], [-3.54, 2.05, 21.83], [-2.88, 3.87, 19.62], [-1.44, 4.07, 28.92], [-0.98, 5.7, 26.54], [0.25, 4.54, 24.22], [-1.36, 4.14, 21.92], [-0.99, 5.97, 19.43], [-8.0, 8.24, 28.92], [-8.89, 5.0, 26.54], [-6.3, 8.71, 24.22], [-7.91, 8.22, 21.9], [-8.94, 4.9, 19.5], [-0.67, 1.29, 28.92], [-0.21, 2.92, 26.54], [-8.42, 6.62, 24.22], [-0.65, 1.28, 21.89], [-0.1, 2.9, 19.67], [-5.11, 7.54, 28.92], [-5.99, 4.31, 26.54], [-4.76, 3.15, 24.22], [-5.08, 7.53, 21.83], [-5.84, 4.29, 19.59], [-7.23, 5.46, 28.92], [-6.77, 7.09, 26.54], [-5.53, 5.93, 24.22], [-7.2, 5.44, 21.85], [-6.8, 6.88, 19.41], [-4.34, 4.76, 28.92], [-3.87, 6.39, 26.54], [-2.64, 5.23, 24.22], [-4.28, 4.82, 21.89], [-3.91, 6.47, 19.36]], "relaxed_positions_A": [[-8.1, 4.69, 6.92], [-5.4, 7.34, 7.2], [-6.75, 5.78, 8.88], [-6.75, 8.41, 9.18], [-5.4, 6.92, 10.93], [-6.75, 4.68, 11.27], [-6.74, 8.05, 12.95], [-5.39, 5.8, 13.3], [-6.74, 4.34, 15.03], [-6.74, 6.95, 15.35], [-5.41, 5.42, 17.04], [-5.4, 8.06, 17.31], [-5.4, 4.69, 6.92], [-4.05, 2.47, 7.2], [-4.05, 5.78, 8.88], [-5.4, 3.54, 9.18], [-2.7, 6.92, 10.93], [-4.05, 4.68, 11.27], [-5.39, 3.19, 12.96], [-2.7, 5.79, 13.31], [-4.05, 4.33, 15.06], [-4.05, 6.94, 15.38], [-2.68, 5.39, 17.06], [-4.06, 3.18, 17.35], [-0.0, 4.69, 6.92], [-8.1, 7.34, 7.2], [-0.0, 0.92, 8.88], [-0.0, 3.54, 9.18], [-8.1, 6.92, 10.93], [-8.1, 9.54, 11.27], [-0.0, 3.18, 12.96], [-8.09, 5.8, 13.29], [-8.09, 9.2, 15.01], [0.0, 2.08, 15.36], [-8.09, 5.43, 16.99], [-8.11, 8.07, 17.3], [-2.7, 4.69, 6.92], [-1.35, 2.47, 7.2], [-1.35, 5.78, 8.88], [-2.7, 3.54, 9.18], [-1.35, 2.06, 10.93], [-1.35, 4.68, 11.27], [-2.7, 3.18, 12.96], [-1.35, 0.93, 13.3], [-1.35, 4.33, 15.04], [-2.71, 2.08, 15.38], [0.03, 5.38, 17.0], [-1.38, 3.15, 17.33], [-3.55, 1.98, 28.87], [-3.09, 3.61, 26.49], [-1.85, 2.45, 24.17], [-3.53, 2.05, 21.79], [-2.82, 3.94, 19.61], [-1.43, 4.06, 28.87], [-0.97, 5.69, 26.49], [0.27, 4.53, 24.17], [-1.34, 4.13, 21.91], [-1.0, 6.06, 19.38], [-7.99, 8.23, 28.87], [-8.87, 5.0, 26.49], [-6.29, 8.7, 24.17], [-7.88, 8.21, 21.87], [-8.95, 4.92, 19.49], [-0.66, 1.28, 28.87], [-0.2, 2.91, 26.49], [-8.41, 6.62, 24.17], [-0.65, 1.27, 21.86], [-0.08, 2.9, 19.67], [-5.1, 7.54, 28.87], [-5.98, 4.3, 26.49], [-4.75, 3.14, 24.17], [-5.06, 7.53, 21.8], [-5.8, 4.3, 19.58], [-7.22, 5.45, 28.87], [-6.75, 7.08, 26.49], [-5.52, 5.92, 24.17], [-7.19, 5.44, 21.82], [-6.8, 6.87, 19.37], [-4.32, 4.76, 28.87], [-3.86, 6.39, 26.49], [-2.63, 5.23, 24.17], [-4.26, 4.82, 21.87], [-3.93, 6.48, 19.33]], "largest_force_eV_per_A": 0.022}, "run_times": ["structure search with the learned potential PET-MAD and D3 (83 atoms): 126 s on 16 vCPUs (AMD EPYC).", "r²SCAN+rVV10 relaxation of a slab in our DFT code, 3 runs (35 to 83 atoms): 39 to 251 s each on 16 vCPUs (AMD EPYC).", "r²SCAN+rVV10 single point of a slab in our DFT code, 3 runs (35 to 83 atoms): 47 to 209 s each on 16 vCPUs (AMD EPYC)."]}